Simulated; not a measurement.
{"formula": "Co2Fe3W(PO4)6", "space_group": "R3", "property": "orbital make-up of the electronic states", "method": {"name": "r²SCAN+U (U = 2.3 eV on Co, 2.5 eV on Fe and 3 eV on W), with Löwdin's projections of the states", "program": "our DFT code", "known_error": "In our tests on eleven compounds of Cr to Ni, VASP's U, which acts on other orbitals than our DFT code's, gave the d states 1 to 9 points more of the valence edge, in one made the lowest empty state another band's, and moved the d states' centre up by up to 0.4 eV and the anion's p down by up to 0.6 in the five where those were compared, while another choice of orbitals often changes a share by 10 to 60% of itself."}, "notes": ["Our DFT code projects the states on free atoms' orbitals, made orthogonal by Löwdin's method, and our own script averages over energy, so counts and shares are approximate.", "A shell's centre is the mean energy of the middle 80% of its filled states, over all its element's atoms, and its marks are the means around their 10% and 90% points. Its count includes its share of the bonds, so a formally empty shell has one too.", "What a shell has below the lowest energy that is counted, as in the 2s bands of N, O and F, is left out, so its count can be short.", "Energies are from the valence-band top, and states are counted down to −12 eV. A shell may have gaps between its marks, so its centre is a mean and needn't be a level. Weight in a distant band can pull a mark far out, and the centre too.", "The U lowers the filled states of the shell that it acts on and raises the empty ones, so these figures depend on its size.", "The shares of the highest filled and the lowest empty state are means over any states that are degenerate with them. Those within 0.3 eV can differ, since a flatter band nearby can outweigh that state.", "The rest of the states lies in shells that aren't named, such as most elements' outer s, or in no orbital, as between the atoms. Most metals' empty p shells aren't projected on, so their neighbours' counts and shares take in part of that weight.", "These states are calculated without spin–orbit coupling, which would split W 5d.", "The remaining notes are on the crystal's structure and ground state.", "The gap in r²SCAN+U may be too narrow, but a U on Mo or W can also open a gap in a crystal that is really a metal.", "The magnetic orders were compared without spin–orbit coupling, which is strong on W, and can change which is lowest.", "r²SCAN+U can choose the wrong magnetic order, or give one to a crystal that really has none."], "caution": "The crystal's structure or ground state is in some doubt; see the notes after the results.", "structure": {"cell": {"a": 8.596, "c": 20.581}, "sites": [["Co", "3a", 0, 0, -0.0024], ["Co", "3a", 0, 0, 0.4952], ["Fe", "3a", 0, 0, 0.1394], ["Fe", "3a", 0, 0, 0.3503], ["Fe", "3a", 0, 0, 0.6386], ["W", "3a", 0, 0, 0.8506], ["P", "9b", 0.0046, 0.7093, 0.2439], ["P", "9b", 0.0351, 0.3671, 0.4093], ["O", "9b", -0.0012, 0.8016, 0.3055], ["O", "9b", 0.0088, 0.1987, 0.8054], ["O", "9b", 0.0129, 0.833, 0.916], ["O", "9b", 0.0187, 0.1834, 0.4207], ["O", "9b", 0.1408, 0.6747, 0.8495], ["O", "9b", 0.1437, 0.466, 0.3507], ["O", "9b", 0.1676, 0.4839, 0.7364], ["O", "9b", 0.1676, 0.6829, 0.2367]], "relaxed_in": "r²SCAN+U (U = 2.3 eV on Co, 2.5 eV on Fe and 3 eV on W)", "starting_structure": "a calculated one from the Materials Project"}, "values": {"filled_shells": {"Co 3d": {"electrons_per_atom": 7.1, "centre_eV": -3.4, "lower_mark_eV": -6.0, "upper_mark_eV": -1.3}, "Fe 3d": {"electrons_per_atom": 5.6, "centre_eV": -6.5, "lower_mark_eV": -8.5, "upper_mark_eV": -2.6}, "W 5d": {"electrons_per_atom": 3.3, "centre_eV": -5.21, "lower_mark_eV": -9.5, "upper_mark_eV": -0.2}, "P 3p": {"electrons_per_atom": 1.0, "centre_eV": -6.18, "lower_mark_eV": -8.3, "upper_mark_eV": -3.2}, "O 2p": {"electrons_per_atom": 5.1, "centre_eV": -4.01, "lower_mark_eV": -8.1, "upper_mark_eV": -1.5}}, "shares_within_0.3_eV_of_the_valence_band_top_percent": {"W 5d": 52, "O 2p": 39, "Fe 3d": 2, "P 3p": 1, "Co 3d": 1, "the rest": 6}, "shares_within_0.3_eV_of_the_conduction_band_bottom_percent": {"Fe 3d": 76, "W 5d": 10, "O 2p": 10, "P 3p": 1, "Co 3d": 1, "the rest": 2}, "shares_of_the_highest_filled_state_percent": {"W 5d": 52, "O 2p": 39, "Fe 3d": 2, "Co 3d": 1, "P 3p": 1, "the rest": 5}, "shares_of_the_lowest_empty_state_percent": {"Fe 3d": 60, "W 5d": 24, "O 2p": 11, "P 3p": 2, "the rest": 3}, "other_spins_edge_below_the_valence_band_top_eV": 0.83, "other_spins_edge_above_the_conduction_band_bottom_eV": 0.21, "top_and_bottom_have_opposite_spins": false}, "ground_state": {"method": "r²SCAN+U", "program": "our DFT code", "energy_above_hull_meV_per_atom": 25, "magnetic_order": "ferrimagnetic"}, "notes_on_the_results": {"notes": ["The remaining notes are on the crystal's structure and ground state.", "The electrons with a U may settle in several states, and this is the lowest that a search found in this cell.", "The ground state's band edges weren't searched for again with spin–orbit coupling, so its gap with that may be too wide."]}, "run_times": {"this_property": ["Our DFT code, r²SCAN+U single point with density of states (36 atoms, 4×4×4 k-mesh, 8×8×8 k-mesh for the density of states, spin-polarised): 9.4 min on 16 vCPUs (AMD EPYC)."]}}